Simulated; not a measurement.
{"formula": "SrNi2Sn2", "space_group": "C2/m", "property": "Mössbauer parameters", "of": {"nucleus": "119Sn"}, "method": {"name": "r²SCAN", "program": "dft", "known_error": "In our tests its isomer shifts missed 27 measured ones by 0.12 mm/s on average, and its splittings were typically a quarter off, and too large for tin(II)."}, "notes": ["The parameters are for atoms at rest. Velocities are for the γ ray of 23.87 keV. The splitting has the sign of eQVzz, for the excited level's tabulated quadrupole moment Q of −132 mb (Stone, IAEA, INDC(NDS)-0833, 2021).", "The isomer shift is against CaSnO₃ or SnO₂, from the density at the nucleus by a straight line that is fitted to the measured shifts of 27 sites. How well it ranks similar crystals hasn't been tested.", "Spin–orbit coupling is left out, which can move the gradients at and beside Sn. In our tests it moved some heavy elements' by next to nothing, and Bi's in Bi₂Se₃ by over half."], "values": {"sites": {"Sn": {"isomer_shift_mm_per_s": 1.87, "quadrupole_splitting_mm_per_s": -1.51, "Vzz_1e21_V_per_m2": 18.2, "asymmetry": 0.04, "Vzz_axis": "at 77° to its shortest bond (to Ni)"}}}, "structure": {"cell": {"a": 6.282, "b": 6.499, "c": 5.909, "beta": 116.96}, "sites": [["Sr", "2a", 0, 0, 0], ["Ni", "4h", 0, 0.2002, 0.5], ["Sn", "4i", 0.3825, 0, 0.7015]], "relaxed_in": "r²SCAN", "starting_structure": "a calculated one from the Alexandria database"}, "ground_state": {"method": "r²SCAN", "program": "dft", "energy_above_hull_meV_per_atom": 20, "magnetic_order": "none"}, "notes_on_the_results": {"notes": ["By Löwdin's projections, Sn's valence shell holds 1.41 s and 2.98 p electrons, of which the p orbital along the axis of Vzz holds 0.87 electrons, and the two across it 1.05 each on average. These counts move charge from anions to cations, so they compare only between sites with like neighbours, and to about 0.03 electron. In our tests an imbalance of under 0.2 electron followed the gradient poorly. In a few test crystals an s electron was worth about +3.6 mm/s of shift, and a p electron −0.4."]}, "run_times": {"this_property": ["r²SCAN single point with electric field gradients, 2 runs (5 atoms): 15 s (1,800 k-points) and 26 s (4,212 k-points) on 16 vCPUs (AMD EPYC).", "r²SCAN single point (5 atoms, 896 k-points): 41 s on 4 vCPUs (AMD EPYC).", "Together these used 14 vCPU-minutes."]}}